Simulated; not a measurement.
{"formula": "Y2CoNiGa4", "space_group": "Amm2", "property": "magnetic ground state among collinear orders", "method": {"name": "r²SCAN", "program": "dft", "known_error": "On metals of V to Ni other than oxides and halides in our tests, it told rightly whether a magnet has a net moment or is an antiferromagnet in 82 of 96, made strong magnets' net moments 14% too large on average, and gave moments to 13 of 22 that have no magnetic order. Its competing phases and elements may have used any of our builds. Put on one zero, their energies agreed within 0.13 meV per atom in nine of ten, but about one magnetic run in fifty ended in another state."}, "notes": ["The moments are spins alone, and a site's is that within a sphere whose radius is about 0.4 of its atom's shortest bond.", "r²SCAN puts the magnetic metals Cr, Fe and Co too low in energy beside many of their compounds, so one that has been made can seem unstable, most of all where that element is among its competing phases.", "Plain r²SCAN's moments in the antiferromagnetic metals that we tested were about right where the measured ones are large, but 1 to 2 μB too high where those are about 2 μB or less. Plain r²SCAN also gives moments, small or large, to many metals that have no magnetic order."], "caution": "Some of these results are doubtful; see the notes after them.", "structure": {"cell": {"a": 6.664, "b": 4.031, "c": 10.233}, "sites": [["Y", "2a", 0, 0, 0], ["Y", "2b", 0.5, 0, 0.1339], ["Co", "2a", 0, 0, 0.2811], ["Ni", "2b", 0.5, 0, 0.8532], ["Ga", "4c", 0.1944, 0, 0.7183], ["Ga", "4c", 0.3054, 0, 0.4148]], "relaxed_in": "r²SCAN", "starting_structure": "a calculated one from the Open Quantum Materials Database"}, "values": {"magnetic_order": "antiferromagnetic", "kind_of_order_is_decided_in_this_method": true, "net_moment_μB_per_formula_unit": 0.0, "site_moments_μB": {"Co": [0.71, -0.71]}, "list_of_orders": [{"order": "the ground state's order (spins opposed in all of the Co–Co pairs at 4.02 Å and half at 5.49 Å)", "energy_meV_per_magnetic_atom": -4.2}, {"order": "spins opposed in none of the Co–Co pairs at 4.02 Å and all at 5.49 Å (0.4 μB on Co)", "energy_meV_per_magnetic_atom": -0.4}, {"order": "no moments", "energy_meV_per_magnetic_atom": 0}]}, "ground_state": {"method": "r²SCAN", "program": "dft", "energy_above_hull_meV_per_atom": 43}, "notes_on_the_results": {"notes": ["By their coarse meshes of k-points, the list's energies can be several meV off.", "Spins are opposed in all of the Co–Co pairs at 4.03 Å and in half at 5.50 Å. The spins form alternating (111) layers, 3.3 Å apart. Only some starts reach its moments, and DFT often gives such a metal moments that the real one lacks, so this one's may not be real.", "This is the lowest state found from nine collinear starts. The list's distances and energies, per Co, are from rougher runs with fewer k-points, on the structure relaxed from parallel spins. With the two compared states relaxed and with the full k-points, this state lies 5.3 meV per Co below the state without moments."]}}